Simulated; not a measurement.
{"step": "(Cp)* → cyclo[CCHCHCHCH]* + H*", "abbreviations": {"Cp": "cyclopentadienyl, C5H5"}, "face": "Al₃Sc(111)", "about": "Part of a network of reactions for the thermal atomic layer deposition of Al3Sc on itself. The slab was cut from the crystal at rev-vdW-DF2's lattice (a = 4.094 Å), and is 7.3 Å thick, with its lowest 50% of atoms held and Al and Sc outermost. In rev-vdW-DF2 it had the lowest surface energy of 9 endings of 5 low-index faces that aren't polar, each in its smallest cell, at chemical potentials midway between those of the film's equilibria with its two neighbouring solids. In rev-vdW-DF2's tests of this slab with Cl, CO and an adatom, a finer k-mesh than the energies' moved an energy of adsorption by up to 0.03 eV (2.3%), a wider cell (where the site was the same) by 0.04 eV (2.8%), and more held layers by 0.11 eV (7.6%), where the percentages are of those energies' mean size.", "method": "Plane-wave PAW DFT in our DFT code. rev-vdW-DF2 made the structures and vibrations, from starts that learned potentials proposed, and r²SCAN+rVV10, optB88-vdW and RPBE are single points on those structures. optB88-vdW is close kin to rev-vdW-DF2, so their agreement shows little, and RPBE has no dispersion, so it binds large fragments too weakly. A star marks what is adsorbed. Each fragment is alone in its cell on a clean face, where a film that grows is crowded and rough. Energies are electronic, with no zero-point energy unless they say so. The slab is Al48Sc16, with its lowest 32 atoms held, in a cell of 1.16 nm² by 25 Å, with a dipole correction. Its k-mesh is 2×2 shifted for structures and 3×3 shifted for energies, which are extrapolated from a Gaussian smearing of 0.2 eV. Each energy had a search for lower electronic states. rev-vdW-DF2's also tested for a magnet, and the other methods have spin only where it found one. Wavenumbers are with the slab held still, so by the reduced mass the stretch of a bond to one of its atoms is too low, by up to about half where that atom is much the lighter. Reactants and products are each at their lowest found, and apart, from runs that aren't among those timed here. Atoms count as bonded within 1.22 times the sum of their covalent radii plus 0.1 Å, and hollows of different stacking aren't told apart.", "search": "The learned potential PET-MAD began 18 scans and 40 guesses with the bonds half made, and refined the lowest, which it also tried at 24 other places. Another learned potential climbed from 32 copies of the lowest tops. DFT tried 3 of the lowest paths, and a lower one may exist. Moves between sites and conformers are taken to be faster than the step. One calculator jumped between all these structures, which is the likely cause of any warning on its trajectory's energy.", "known_errors": ["Against 15 barriers of small molecules on Ru, Rh, Ir and NiAl, derived from measurements (three are those of functionals that match molecular beams, one of them RPBE), the mean absolute error was 0.41 eV (46% of the mean size) in rev-vdW-DF2, 0.50 (55%) in r²SCAN+rVV10, 0.35 (39%) in optB88-vdW and 0.16 (18%) in RPBE. On average rev-vdW-DF2 put the 7 from the gas 0.56 eV (77%) too low, the 5 splittings on the surface 0.29 eV (31%) too low and the 3 recombinations 0.28 eV (22%) too high. In rev-vdW-DF2, 29 differences between them of over 0.2 eV (0.87 on average) were 58% off, and 86% had the right sign. So rev-vdW-DF2 missed our pass mark (0.2 eV and 25%, with differences under 50% off and 85% right in sign). RPBE met it. Trends between faces are barely tested. No measured case had a halogen, a precursor or a large ligand, or was on Mo or a silicide.", "A random 162 steps were searched again on PET-MAD alone, about three times as hard and from another seed. In rev-vdW-DF2 its top was over 0.1 eV lower (about 14% of a typical barrier) in 24, and that much higher in 11. Only 10 of the lower ones were converged saddles that lead to the products, and those were at most 0.5 eV lower.", "As a test of the program alone, VASP made r²SCAN+rVV10 single points on the same structures for 1099 steps of smaller fragments without spin. Its barriers differed from our DFT code's by a mean 0.004 eV (0.6% of their mean size), and by at most 0.03."], "outcome": "The top is a saddle that was converged on DFT's forces, with a negative curvature along its mode. DFT relaxations from its two sides gave the structures before and after it. Those could stop at 0.05 eV/Å, so either may be a shelf and no true minimum.", "top_above_the_reactants_eV": {"rev-vdW-DF2": 1.62, "r²SCAN+rVV10": 1.63, "optB88-vdW": 1.68, "RPBE": 1.75, "range": "0.13 eV, 8% of their mean size (0.06 eV without RPBE)"}, "reaction_energy_eV": {"rev-vdW-DF2": 0.12, "r²SCAN+rVV10": 0.05, "optB88-vdW": 0.1, "RPBE": 0.31, "range": "0.26 eV, 179% of their mean size (0.07 eV without RPBE)", "signs": "agree"}, "rates": {"about": "By transition-state theory, at kT/h over the highest in free energy of the top and the two sides, with no tunnelling, diffusion or count of equivalent paths. Where two fragments meet, a constant is per site, and is to be multiplied by both coverages. The adsorbate's atoms vibrate harmonically on a rigid slab, with imaginary modes and those under 50 cm⁻¹ raised to that, which understates the entropy of what is loosely bound.", "°C": [200, 300, 400], "forward": {"rev-vdW-DF2_zero_point_change_to_the_top_eV": -0.21, "rev-vdW-DF2_prefactor_over_the_top_at_300_°C_per_s": "2.9e+12", "log10_rate_constant_per_s": {"rev-vdW-DF2": [-2.6, 0.1, 2.0], "r²SCAN+rVV10": [-2.7, 0.0, 1.9], "optB88-vdW": [-3.2, -0.4, 1.6], "RPBE": [-4.0, -1.0, 1.0], "range": [1.4, 1.1, 1.0], "range_without_RPBE": [0.6, 0.5, 0.4]}}, "backward": {"rev-vdW-DF2_zero_point_change_to_the_top_eV": -0.06, "rev-vdW-DF2_prefactor_over_the_top_at_300_°C_per_s": "1.8e+13", "log10_rate_constant_per_s": {"rev-vdW-DF2": [-2.1, 0.6, 2.6], "r²SCAN+rVV10": [-3.0, -0.1, 2.0], "optB88-vdW": [-2.9, 0.0, 2.0], "RPBE": [-1.5, 1.2, 3.0], "range": [1.5, 1.3, 1.0], "range_without_RPBE": [0.9, 0.7, 0.6]}}}, "in_rev-vdW-DF2": {"apart": {"(Cp)*": "C to 1 Sc (×5)", "cyclo[CCHCHCHCH]*": "C to 1 Al and 1 Sc; C to 1 Sc (×4)", "H*": "H to 2 Al and 1 Sc"}, "along_the_path": {"before": {"eV_against_the_top_on_the_structures_mesh": -1.62, "parting_C3–H4_Å": 1.09, "bonded": "C to 1 Sc (×5)"}, "top": {"eV_against_the_top_on_the_structures_mesh": 0.0, "parting_C3–H4_Å": 1.67, "bonded": "C to 1 Sc (×4); C to 1 Al and 1 Sc; H to 1 Al"}, "after": {"eV_against_the_top_on_the_structures_mesh": -1.44, "parting_C3–H4_Å": 2.96, "bonded": "C to 1 Sc (×4); C to 1 Al and 1 Sc; H to 2 Al and 1 Sc"}}, "at_the_top": {"bonds_to_the_slab_Å": {"C1–Sc(s)": [2.49], "C3–Al(s)": [2.1], "C3–Sc(s)": [2.39], "H4–Al(s)": [1.78], "C5–Sc(s)": [2.47], "C7–Sc(s)": [2.57], "C9–Sc(s)": [2.59]}, "own_bonds_Å": {"C1–C3": 1.44, "C3–C5": 1.44, "C5–C7": 1.43, "C1–C9": 1.42, "C7–C9": 1.41}, "bader_charge_e": -1.54, "bader_charges_e": {"C1": -0.21, "C3": -0.62, "C5": -0.26, "C7": -0.13, "C9": -0.12}, "work_function_eV": {"clean": 4.43, "with_it": 4.09}, "d_band_centre_of_the_bonded_atoms_when_clean_eV": 1.95, "largest_move_of_a_slab_atom_Å": 0.35, "wavenumbers_cm-1": "1390i 76 114 149 219 268 303 512 576 615 755 761 783 815 836 859 962 1008 1040 1086 1141 1268 1275 1315 1362 1398 3034 3067 3121 3136", "structure_Å": "C1 0.00 0.00 2.11; H2 0.65 0.88 2.18; C3 -1.37 0.01 1.65; H4 -2.52 1.18 1.40; C5 -1.89 -1.29 2.00; H6 -2.96 -1.54 2.06; C7 -0.86 -2.08 2.58; H8 -0.97 -3.08 2.98; C9 0.30 -1.28 2.65; H10 1.26 -1.58 3.09; Sc(s) -0.28 -1.50 0.14; Al(s) -1.66 1.05 -0.15"}}, "run_times": ["a search for a fragment's poses with the learned potential PET-MAD (74 atoms): 497 s on 16 vCPUs (AMD EPYC).", "a search for a step's saddles with the learned potential PET-MAD (74 atoms): 1,113 s on 16 vCPUs (AMD EPYC).", "rev-vdW-DF2 search for a saddle and its ends in our DFT code, with the learned potential PET-MAD choosing the steps, 2 runs (74 atoms): 313 to 626 s each on 16 vCPUs (AMD EPYC).", "rev-vdW-DF2 relaxation of a slab in our DFT code (64 atoms): 17 s on 16 vCPUs (AMD EPYC).", "rev-vdW-DF2 single point on a slab in our DFT code, with a search for lower electronic states, 3 runs (64 to 74 atoms): 14 to 229 s each on 16 vCPUs (AMD EPYC).", "r²SCAN+rVV10 single point on a slab in our DFT code, with a search for lower electronic states, 2 runs (64 to 74 atoms): 59 to 106 s each on 16 vCPUs (AMD EPYC).", "optB88-vdW single point on a slab in our DFT code, with a search for lower electronic states, 2 runs (64 to 74 atoms): 23 to 28 s each on 16 vCPUs (AMD EPYC).", "RPBE single point on a slab in our DFT code, with a search for lower electronic states, 2 runs (64 to 74 atoms): 12 to 35 s each on 16 vCPUs (AMD EPYC).", "searches for saddles and their ends with a learned potential, and not DFT (74 atoms): 14 s on one shared H100.", "rev-vdW-DF2 force constants of an adsorbate by finite differences in our DFT code, 2 runs (74 atoms): 322 to 381 s each on 16 vCPUs (AMD EPYC)."]}